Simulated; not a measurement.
{"formula": "Zr3Zn3N", "space_group": "Fd-3m", "property": "dilute substitutional solute", "of": {"solute": "Au"}, "method": {"name": "r²SCAN supercell, relaxed in a fixed cell and corrected for its strain", "program": "dft", "known_error": "In pure non-magnetic metals, plain r²SCAN missed 22 measured heats of solution by 0.13 eV on average and up to 0.5, 32 changes of volume by 0.6 Å³ and up to 3.8, with transition metals' the worst, and 18 bindings with a vacancy by 0.07 eV and up to 0.2, and all three heats at saturation were 0.3 to 0.7 eV too high; no compound was checked."}, "notes": ["One atom of Au took the place of one of Zn or Zr or N in a supercell of 56 atoms that repeats every 8.5 Å, and the atoms were relaxed in the fixed cell. Each of four unlike sites was calculated.", "An element's sites are numbered in the order in which the structure lists them."], "caution": "Some of these results are doubtful; see the notes after them.", "structure": {"origin_choice": 2, "cell": {"a": 12.081}, "sites": [["Zr", "48f", 0.4377, 0.125, 0.125], ["Zn", "16c", 0, 0, 0], ["Zn", "32e", 0.2051, 0.2051, 0.2051], ["N", "16d", 0.5, 0.5, 0.5]], "relaxed_in": "r²SCAN", "starting_structure": "a calculated one from the Materials Project"}, "values": {"replaces": "Zn", "site": ["Zn", "16c", 0, 0, 0], "heat_of_solution_from_its_element_eV": -1.01, "chemical_potential_of_the_replaced_atom_for_that_heat_from_its_element_eV": -0.44, "heat_of_solution_at_saturation_eV": -0.09, "change_of_volume_Å3_per_solute_atom": 2.4}, "ground_state": {"method": "r²SCAN", "program": "dft", "energy_above_hull_meV_per_atom": 0, "magnetic_order": "none"}, "notes_on_the_results": {"notes": ["Its heat of solution on Zn1 is −1.01 eV, counted from fcc Au (space group Fm-3m), so dissolving it gives off heat. That is for the growth of the host that favours the solute most, with a chemical potential, counted from the element at 0 K, of −0.44 eV for Zn, in equilibrium with solid Zr₃ZnN from the Materials Project. The heat would be −0.92 eV on Zn2, 1.33 eV on Zr and 1.90 eV on N, in the growth that favours each. So those differences needn't be site preferences. The Au prefers the site of Zn1 to that of Zr by 2.81 eV where the host is grown poorest in Zn or N, and the site of Zn1 to that of Zr by 2.10 eV where it is poorest in Zr. At saturation the heat on Zn1 is −0.09 eV, with chemical potentials, counted from the elements at 0 K, of −0.70 eV for Au and −0.23 eV for Zn, in equilibrium with solid ZrAuZn from Alexandria and solid Zr₂AuN from Alexandria. That heat depends on how stable solid ZrAuZn and solid Zr₂AuN really are, for which only a predicted structure was used. With little or no cost even then, it may dissolve far beyond the dilute limit, or form a compound that isn't listed.", "With the Au on Zn1, relaxing moves the nearest atoms: 6 Zn by 0.04 Å outwards. The Au stays on the site, and as nearest neighbours has 6 Zn at 2.64 Å and 6 Zr at 3.10 Å. By the cell's stress and the host's bulk modulus, each atom of Au would swell the crystal by 2.4 Å³, or 15% of a mean atom's volume. This state has no moments, and no run started with one on the solute.", "On Zn2 the Au would change the volume by +3.0 Å³, and has 6 Zn at 2.68 to 2.82 Å and 6 Zr at 2.90 to 3.09 Å. On Zr it would change the volume by −0.3 Å³, and has 2 N at 2.61 Å, 6 Zn at 2.83 to 2.95 Å and 4 Zr at 3.09 Å. On N it would change the volume by +21.4 Å³, ends 1.18 Å off the site, and has 3 Zr at 2.51 Å.", "No site between the atoms was calculated. Each cell was relaxed again after the Au had been pushed 0.3 Å off its place, so that no symmetry could hold it. That lowered the cell's energy by 0.96 eV for the lone Au on N, and the results above are for that form. A lower form may still have been missed. Zero-point motion and the entropy of vibrations are left out."]}, "run_times": {"this_property": ["Choice of a supercell: 2 s on 16 vCPUs (AMD EPYC).", "r²SCAN single point, 13 runs: from 23 s (28 atoms, 400 k-points) to 6.9 min (56 atoms, 200 k-points) on 16 vCPUs (AMD EPYC), summing to 29 min.", "r²SCAN relaxation in a fixed cell, 13 runs (56 atoms, 25 k-points): from 30 s (4 steps) to 2.3 min (8 steps) on 16 vCPUs, summing to 16 min.", "Together these used 12 vCPU-hours.", "Its runs, timed or not, include those on the perfect crystal, but not any shared ones behind its elements' energies and its competing phases."]}}